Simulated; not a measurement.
{"formula": "MgNiGa6", "space_group": "R-3m", "property": "electric field gradients and quadrupole couplings", "method": {"name": "r²SCAN", "program": "our DFT code", "known_error": "In our tests on 74 crystals, 83 quadrupole couplings of various elements lay typically 10% from the measured ones, and within 25% four times in five, though small ones can be far off."}, "notes": ["The gradients are for atoms at rest. Vzz is the tensor's principal value of largest size. A coupling is the size of eQVzz/h, for the isotope's tabulated quadrupole moment Q (Stone, IAEA, INDC(NDS)-0833, 2021).", "The gradient at Ni is less sure than the known error says. In our repeats of gradients over 0.3 × 10²¹ V/m² that passed our other checks, our DFT code's and VASP's sizes differed by over a quarter at 17 of 48 sites of Ni and 12 of 44 of Ir, against 4% of all others."], "caution": "Some of these results are doubtful; see the notes after them.", "values": {"sites": {"Mg": {"Vzz_1e21_V_per_m2": 1.38, "asymmetry": 0.0, "isotope": "25Mg", "quadrupole_coupling_size_MHz": 6.65, "highest_NQR_line_MHz": 2.0}, "Ni": {"Vzz_1e21_V_per_m2": -1.02, "asymmetry": 0.0, "isotope": "61Ni", "quadrupole_coupling_size_MHz": 3.98, "highest_NQR_line_MHz": 1.99}, "Ga": {"Vzz_1e21_V_per_m2": -11.5, "asymmetry": 0.14, "Vzz_axis": "towards a neighbouring Ni", "isotope": "69Ga", "quadrupole_coupling_size_MHz": 47.4, "highest_NQR_line_MHz": 23.8}}}, "structure": {"cell": {"a": 8.452, "c": 6.883}, "sites": [["Mg", "3a", 0, 0, 0], ["Ni", "3b", 0, 0, 0.5], ["Ga", "18h", 0.1409, 0.8591, 0.6544]], "relaxed_in": "r²SCAN", "starting_structure": "a calculated one from the Alexandria database"}, "ground_state": {"method": "r²SCAN", "program": "our DFT code", "energy_above_hull_meV_per_atom": 128, "magnetic_order": "none"}, "notes_on_the_results": {"notes": ["Among the atoms of Ga, Vzz lies along 3 different directions.", "By Löwdin's projections, Ga's p orbital along the axis of Vzz holds 0.87 electrons, and the two across it 0.62 each on average. These counts move charge from anions to cations, so they compare only between sites with like neighbours, and to about 0.03 electron. In our tests such counts followed large changes of a gradient, but not always those of about 10%.", "At Mg and Ni, a coarser mesh of k-points may change the gradient by up to a quarter, or by 0.04 × 10²¹ V/m² where it is small."]}, "run_times": {"this_property": ["Our DFT code, r²SCAN single point with electric field gradients (8 atoms, 15×15×15 k-mesh): 22 s on 16 vCPUs (AMD EPYC).", "Our DFT code, r²SCAN single point with electric field gradients (8 atoms, 1,408 k-points): 29 s on 4 vCPUs (AMD EPYC).", "Our DFT code, r²SCAN single point (8 atoms, 9×9×9 k-mesh): 23 s on 4 vCPUs (AMD EPYC).", "Together these used 9.3 vCPU-minutes."]}}